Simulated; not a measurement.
{"material": "amorphous Ga₇₄Zn₂₆ oxide", "family": "amorphous oxide semiconductors", "design": {"base": "Ga", "second": "Zn", "second_percent": 26, "third": null, "third_percent": 0, "fourth": null, "fourth_percent": 0}, "nominal_atomic_percent": {"Ga": 31.22, "O": 57.81, "Zn": 10.97}, "method": "One cell of this glass, which learned potentials quenched from the melt and DFT then relaxed. One cell's values scatter about the glass's. Springs kept the hot anions from pairing. So fast a quench leaves more disorder than a real glass has, and the composition may really crystallise or unmix. VASP then calculated the cells in r²SCAN+rVV10 at one k-point, without spin. A cell counts as relaxed if no force is over 0.15 eV/Å. A learned potential proposes how the ions follow a strain or a field, and directions in which it slides are pinned. That can leave one cell's modulus a fifth too high. The moduli are Voigt's averages, an upper bound. Neighbours are counted within 1.32 times the cation's usual distance to its three nearest anions, and their means are over the cations. The mean bond length averages each kind of bond's median. The formation energy is from the elements' crystals and molecules, whose runs had their own cutoff and k-meshes, with no correction. The electrons' responses are plain r²SCAN's. The spectrum is of independent electrons on a finer mesh, with the empty bands raised by HSE06's shift. Tauc's line is fitted where α is 30,000 to 200,000 per cm, and no gap is given where it ends well below the cells' lowest transitions. The index is at 633 nm, from ε∞ in a finite field, with that spectrum's dispersion.", "check_against_measurements": {"summary": "Against measurements on dense films and bulk glasses of oxides and oxynitrides, this method's mean error, and its root-mean-square error in a change, were: density 1% low and 5% (45 cases); Young's modulus 18% low and 21% (29 cases); index 1% high and 3% (34 cases); dielectric constant κ 3% low and 37% (76 cases); Tauc gap 13% low and 23% (31 cases, and 1 with no value). Over amorphous materials of all sorts, they were 1% high and 2% for 50 bond lengths, and 1% high and 13% for 53 coordination numbers. No formation energy or thermal conductivity was compared.", "properties": {"density": {"bar": "met", "least_change_taken_as_resolved": "12%"}, "Young's modulus": {"bar": "missed, with an error in a change of 21% (23% among films), against a bar of 11% and 64% for predicting no change", "least_change_taken_as_resolved": "26%"}, "refractive index": {"bar": "missed, with an error in a change of 4.1% among films, against a bar of 3.5% and 19% for predicting no change", "least_change_taken_as_resolved": "7%"}, "dielectric constant κ": {"bar": "missed, with an error in a change of 37% (45% among films), against a bar of 15% and 90% for predicting no change", "least_change_taken_as_resolved": "57%"}, "mean bond length": {"bar": "missed, with an error in a change of 2.7% among films, against a bar of 2% and 22% for predicting no change", "least_change_taken_as_resolved": "4%"}, "mean coordination number": {"bar": "missed, with an error in a change of 13% (15% among films), against a bar of 10% and 69% for predicting no change", "least_change_taken_as_resolved": "17%"}}}, "atoms_in_the_cell": {"Ga": 30, "O": 56, "Zn": 11}, "density_g_per_cm3": 5.42, "youngs_modulus_gpa": 105.581, "mean_coordination": 4.488, "mean_bond_length_angstrom": 1.914, "formation_energy_ev_per_atom": -1.902, "bulk_modulus_gpa": 102.222, "shear_modulus_gpa": 39.756, "failures": [], "structure_from_the_learned_potential": {"cubic_cell_side_angstrom": 10.471, "positions_angstrom": {"Ga": [[7.506, 2.924, 5.885], [2.335, 9.085, 5.729], [7.702, 3.32, 2.579], [5.289, 0.613, 0.135], [0.25, 10.416, 8.857], [4.692, 3.287, 8.971], [8.413, 8.187, 9.683], [6.289, 1.088, 3.518], [7.514, 2.552, 9.009], [7.087, 8.671, 5.437], [8.328, 0.549, 0.825], [0.916, 7.214, 9.913], [1.711, 5.194, 1.845], [1.928, 4.575, 9.271], [5.6, 8.236, 8.317], [3.417, 6.565, 7.781], [4.943, 4.274, 2.842], [9.949, 4.06, 7.824], [9.348, 10.322, 3.538], [9.955, 6.795, 6.396], [6.627, 8.887, 2.135], [3.584, 1.856, 4.893], [10.333, 2.648, 0.298], [10.17, 5.061, 3.817], [2.348, 1.744, 7.375], [9.639, 9.618, 6.557], [5.502, 0.707, 7.028], [3.679, 7.812, 0.76], [4.942, 5.067, 5.668], [3.038, 9.49, 8.907]], "O": [[1.16, 3.958, 3.361], [7.057, 1.778, 7.359], [3.432, 4.406, 1.797], [0.391, 6.271, 2.64], [1.189, 3.318, 8.157], [4.261, 2.161, 7.525], [5.386, 5.846, 3.987], [9.259, 9.121, 8.321], [0.16, 0.923, 4.19], [7.996, 7.744, 2.721], [9.181, 3.238, 9.321], [7.76, 0.153, 2.622], [2.91, 0.359, 6.066], [0.474, 8.397, 6.03], [8.939, 2.402, 1.553], [3.061, 9.578, 0.925], [6.547, 4.436, 6.287], [1.56, 6.244, 8.487], [8.517, 9.861, 5.16], [0.018, 0.647, 7.152], [3.7, 4.814, 8.974], [4.057, 7.728, 9.4], [1.964, 2.626, 5.74], [5.903, 2.655, 2.538], [2.084, 0.655, 8.824], [1.333, 1.765, 1.138], [9.685, 7.187, 0.063], [6.953, 7.124, 9.218], [3.052, 8.431, 7.294], [0.328, 5.484, 5.477], [7.552, 9.303, 0.404], [10.262, 9.54, 2.137], [3.261, 5.638, 6.16], [6.982, 1.339, 10.263], [5.322, 6.72, 7.193], [6.571, 4.899, 1.699], [5.316, 1.075, 5.131], [9.268, 3.258, 6.339], [5.386, 10.468, 1.927], [1.272, 8.985, 9.609], [4.893, 10.13, 8.989], [6.244, 9.41, 6.969], [2.991, 8.664, 4.058], [8.135, 7.261, 6.01], [5.147, 7.618, 1.79], [2.194, 6.72, 0.754], [6.385, 4.02, 9.157], [9.874, 0.756, 10.253], [0.926, 4.298, 0.327], [4.175, 3.665, 4.556], [3.1, 1.426, 3.146], [8.432, 4.692, 3.609], [7.719, 2.168, 4.253], [5.978, 8.901, 4.038], [4.288, 2.146, 10.379], [9.291, 5.779, 7.829]], "Zn": [[7.188, 6.139, 3.161], [4.532, 7.573, 3.785], [1.147, 2.039, 3.07], [9.766, 7.676, 1.994], [7.265, 5.962, 7.345], [2.062, 4.489, 5.239], [3.569, 10.045, 2.79], [3.16, 2.488, 1.392], [1.212, 10.234, 1.051], [6.554, 5.559, 10.41], [0.034, 1.991, 5.714]]}}, "structure_relaxed_by_dft": {"cubic_cell_side_angstrom": 10.433, "positions_angstrom": {"Ga": [[7.448, 2.861, 5.868], [2.314, 9.06, 5.694], [7.678, 3.305, 2.578], [5.254, 0.624, 0.125], [0.246, 10.374, 8.81], [4.684, 3.302, 8.91], [8.368, 8.136, 9.635], [6.261, 1.06, 3.506], [7.502, 2.543, 8.98], [7.06, 8.612, 5.383], [8.309, 0.54, 0.821], [0.872, 7.168, 9.884], [1.693, 5.186, 1.869], [1.922, 4.559, 9.251], [5.585, 8.173, 8.253], [3.37, 6.548, 7.747], [4.94, 4.281, 2.856], [9.933, 4.059, 7.778], [9.318, 10.276, 3.51], [9.934, 6.773, 6.404], [6.602, 8.858, 2.114], [3.585, 1.859, 4.89], [10.301, 2.647, 0.294], [10.132, 5.038, 3.865], [2.325, 1.744, 7.351], [9.599, 9.591, 6.513], [5.452, 0.666, 7.034], [3.673, 7.767, 0.744], [4.927, 5.107, 5.691], [3.031, 9.457, 8.899]], "O": [[1.139, 3.928, 3.346], [7.023, 1.729, 7.359], [3.429, 4.429, 1.804], [0.411, 6.284, 2.718], [1.198, 3.284, 8.144], [4.233, 2.18, 7.48], [5.379, 5.857, 3.995], [9.222, 9.069, 8.274], [0.206, 0.852, 4.192], [7.981, 7.75, 2.765], [9.158, 3.257, 9.292], [7.723, 0.134, 2.6], [2.938, 0.351, 6.057], [0.478, 8.364, 5.992], [8.93, 2.386, 1.569], [3.093, 9.562, 0.84], [6.521, 4.391, 6.268], [1.518, 6.216, 8.442], [8.468, 9.827, 5.125], [0.039, 0.651, 7.105], [3.693, 4.84, 8.943], [4.055, 7.69, 9.347], [1.94, 2.609, 5.701], [5.87, 2.647, 2.543], [2.073, 0.652, 8.807], [1.35, 1.764, 1.125], [9.607, 7.112, 0.089], [6.914, 7.067, 9.166], [3.031, 8.407, 7.268], [0.337, 5.408, 5.54], [7.503, 9.259, 0.384], [10.211, 9.529, 2.063], [3.209, 5.671, 6.103], [6.951, 1.362, 10.261], [5.302, 6.65, 7.122], [6.577, 4.892, 1.714], [5.325, 1.102, 5.139], [9.207, 3.233, 6.327], [5.355, 0.005, 1.91], [1.241, 8.937, 9.583], [4.888, 10.124, 8.912], [6.225, 9.334, 6.917], [2.949, 8.637, 4.007], [8.111, 7.192, 5.95], [5.146, 7.571, 1.77], [2.164, 6.709, 0.761], [6.38, 4.03, 9.114], [9.831, 0.768, 10.192], [0.908, 4.307, 0.346], [4.151, 3.681, 4.562], [3.107, 1.427, 3.133], [8.394, 4.669, 3.643], [7.722, 2.125, 4.228], [5.92, 8.91, 4.008], [4.265, 2.17, 10.326], [9.254, 5.778, 7.849]], "Zn": [[7.189, 6.131, 3.199], [4.494, 7.553, 3.76], [1.149, 2.004, 3.061], [9.738, 7.647, 2.004], [7.264, 5.893, 7.322], [2.099, 4.463, 5.173], [3.555, 10.014, 2.756], [3.169, 2.507, 1.399], [1.224, 10.204, 0.991], [6.533, 5.533, 10.383], [0.014, 1.998, 5.659]]}}, "run_times": ["melt and quench on the learned potential PET-MAD-S 1.6 (with VASP's single points, to correct its pressure), 6 runs (97 to 102 atoms): 2,151 to 3,195 s each on 16 vCPUs (AMD EPYC, Intel Xeon).", "r²SCAN+rVV10 relaxation in VASP, 6 runs (97 to 102 atoms): 678 to 2,636 s each on 16 vCPUs (AMD EPYC, Intel Xeon).", "r²SCAN response to a field in VASP, 4 runs (97 to 102 atoms): 1,356 to 3,371 s each on 16 vCPUs (AMD EPYC, Intel Xeon).", "r²SCAN+rVV10 force constants in VASP, 4 runs (97 to 102 atoms): 1,301 to 1,741 s each on 16 vCPUs (AMD EPYC, Intel Xeon).", "r²SCAN+rVV10 elastic constants in VASP, 6 runs (97 to 102 atoms): 2,141 to 3,279 s each on 16 vCPUs (AMD EPYC, Intel Xeon).", "HSE06 levels in VASP, 4 runs (97 to 102 atoms): 221 to 534 s each on 16 vCPUs (AMD EPYC, Intel Xeon).", "r²SCAN optical spectrum in VASP, 4 runs (97 to 102 atoms): 1,956 to 2,727 s each on 16 vCPUs (AMD EPYC)."]}